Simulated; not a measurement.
{"formula": "Hf5B6", "space_group": "Cmmm", "property": "relaxed structure and formation energy", "method": {"name": "r²SCAN", "program": "dft", "known_error": "On alloys and other crystals with few anions or none in our tests, it missed measured formation enthalpies by 0.05 eV per atom and volumes by 1.5% on average. Its competing phases and elements may have used one too. Put on one zero, their energies agreed within 0.13 meV per atom in nine of ten, but about one magnetic run in fifty ended in another state."}, "notes": ["A learned potential took the relaxation's first steps, and DFT finished it. No distortion of lower symmetry was looked for, except any that an order of spins or orbitals brings, so the crystal may be unstable against one.", "The values with spin–orbit coupling rest on a further run, with no atom moved. All the others leave it out.", "The hull is built from a list of measured and predicted phases of these elements, in the same method. Most of those were relaxed by a learned potential and then loosely by DFT, which in a few left the potential's cell as it was.", "In our tests the cohesive energies of 22 transition metals missed by 0.4 eV per atom on average, and a compound carries its elements' errors in proportion.", "The states at the Fermi level are averaged over about 0.1 eV.", "A label such as Hf1 counts that element's sites, in the structure's order.", "The formation energy is relative to hcp Hf and α-rhombohedral B.", "Our list of phases has no other structure of this formula, so none was compared."], "values": {"formation_energy_eV_per_atom": -0.858, "energy_above_hull_meV_per_atom": 17, "cohesive_energy_eV_per_atom": 7.13, "band_gap_eV": 0.0, "states_at_fermi_level_per_eV_per_atom": 0.31, "unenhanced_sommerfeld_coefficient_mJ_per_K2_per_mol_of_atoms": 0.73, "density_g_per_cm3": 11.97, "volume_Å3_per_atom": 12.08, "magnetic_order": "none", "formation_energy_with_spin_orbit_eV_per_atom": -0.861, "band_gap_with_spin_orbit_eV": 0.0, "states_at_fermi_level_with_spin_orbit_per_eV_per_atom": 0.31, "dimensions_of_bonding": 3, "is_polar": false, "nearest_neighbours_Å": {"B–B": 1.83, "Hf–B": 2.48}, "neighbours": {"Hf1": "12 B (8 at 2.54 and 4 at 2.56 Å) and 8 Hf (4 at 3.12, 2 at 3.19 and 2 at 3.50 Å)", "Hf2": "7 B (2 at 2.48, 4 at 2.50 and 1 at 2.76 Å) and 10 Hf at 3.07 to 3.50 Å", "Hf3": "7 B (4 at 2.50, 2 at 2.52 and 1 at 2.76 Å) and 10 Hf (6 at 3.07, 2 at 3.19 and 2 at 3.50 Å)", "B1": "2 B at 1.89 Å (115° apart) and 7 Hf (4 at 2.50, 2 at 2.52 and 1 at 2.76 Å)", "B2": "2 B at 1.86 Å (118° apart) and 7 Hf (4 at 2.50, 2 at 2.56 and 1 at 2.76 Å)", "B3": "3 B (1 at 1.83 and 2 at 1.86 Å) and 6 Hf (2 at 2.48 and 4 at 2.54 Å)"}, "lowest_mixture_of_other_formulas": [{"formula": "HfB2", "space_group": "P6/mmm", "share_of_atoms": 0.818, "formation_energy_eV_per_atom": -1.07, "structure_is_from": "the Materials Project"}, {"formula": "Hf", "share_of_atoms": 0.182}], "energy_above_that_mixture_meV_per_atom": 17}, "structure": {"cell": {"a": 3.194, "b": 23.787, "c": 3.496}, "sites": [["Hf", "2a", 0, 0, 0], ["Hf", "4i", 0, 0.3874, 0], ["Hf", "4j", 0, 0.1949, 0.5], ["B", "4i", 0, 0.2712, 0], ["B", "4j", 0, 0.0788, 0.5], ["B", "4j", 0, 0.4616, 0.5]], "relaxed_in": "r²SCAN", "before_relaxation": {"source": "a calculated one, made by putting other elements into a structure from the Materials Project or the Crystallography Open Database and relaxing it with the learned potential PET-OMat", "space_group": "Cmmm", "cell": {"a": 3.195, "b": 23.899, "c": 3.492}, "sites": [["Hf", "2a", 0, 0, 0], ["Hf", "4i", 0, 0.3879, 0], ["Hf", "4j", 0, 0.1948, 0.5], ["B", "4i", 0, 0.2705, 0], ["B", "4j", 0, 0.0779, 0.5], ["B", "4j", 0, 0.4615, 0.5]]}}, "notes_on_the_results": {"notes": ["The relaxed crystal is itself among the listed phases, one from Alexandria.", "No lower state came from starting with parallel spins."]}, "run_times": {"relaxation_and_ground_state": ["The learned potential PET-MAD, first guess at the structure, which DFT may not use (11 atoms): 9 s on 4 vCPUs (AMD EPYC).", "r²SCAN single point, 2 runs (11 atoms): 21 s (400 k-points, light settings) and 25 s (100 k-points, spin-polarised) on 4 vCPUs (Intel Xeon).", "r²SCAN single point, 3 runs (11 atoms): from 9 s (880 k-points) to 10 s (400 k-points, spin-polarised, light settings) on 16 vCPUs (AMD EPYC), summing to 29 s.", "r²SCAN relaxation, 2 runs (11 atoms): 12 s (432 k-points, 6 steps) and 15 s (880 k-points, 4 steps) on 16 vCPUs (AMD EPYC).", "r²SCAN single point with band energies (11 atoms, 495 k-points, bands at 424 k-points): 19 s on 16 vCPUs (Intel Xeon).", "r²SCAN single point with density of states (11 atoms, 180 k-points, 1,440-point k-mesh for the density of states): 8 s on 16 vCPUs (AMD EPYC).", "r²SCAN+SOC single point with density of states (11 atoms, 180 k-points, 1,440-point k-mesh for the density of states): 37 s on 16 vCPUs (AMD EPYC).", "Together these used 36 vCPU-minutes."]}}